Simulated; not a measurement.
{"formula": "In3PaBr7", "space_group": "Cm", "property": "effective masses", "method": {"name": "r²SCAN+rVV10 without spin–orbit coupling or phonons, as the bare bands' conductivity masses, averaged over each edge's carriers at 300 K", "program": "The DFT code and BoltzTraP2 26.3.1"}, "notes": ["A carrier's mass is the harmonic mean over directions.", "The distance to the next band is the least at one k-point, among the states within 0.1 eV of the edge.", "A density-of-states mass is that of one band with both spins which would hold as many carriers.", "The moments are held in their order, which a real crystal may have lost at 300 K. Another order, even of nearly the same energy, can halve or double a heavy mass.", "Values are capped at 50 mₑ. A heavier mass is only rough, and the interpolation's noise can make it far too light.", "In reality an actinide's 5f bands are much changed by spin–orbit coupling and by correlation, which are left out, so the figures for any edge that is made of them are only a rough guide.", "Coordinates of k are in the reciprocal axes of the conventional cell.", "The remaining notes are on the crystal's structure and ground state.", "Few compounds of Pa have been made, so a missing competing phase is likelier than usual.", "A partly filled 5f shell has several states in r²SCAN, and a calculation can end in one that is up to 0.1 eV per atom above the lowest, with another gap and another ranking of the magnetic orders.", "r²SCAN puts the filled 5f levels of protactinium too high and the empty ones too low, so the real gap may be much wider than r²SCAN's, as it was by 1.5 to 2 eV in our tests of three dioxides.", "With spin–orbit coupling a gap in r²SCAN+rVV10 is usually too narrow, so it needn't be nearer the real one than the gap without.", "r²SCAN+rVV10 can choose the wrong magnetic order, or give one to a crystal that really has none."], "caution": "Some of these results are doubtful; see the notes after them.", "structure": {"cell": {"a": 11.278, "b": 9.477, "c": 9.207, "beta": 128.93}, "sites": [["In", "2a", 0, 0, 0], ["In", "4b", 0.0089, 0.3071, 0.3906], ["Pa", "2a", 0.4235, 0, 0.8329], ["Br", "2a", 0.0973, 0, 0.4582], ["Br", "2a", 0.2534, 0, -0.0435], ["Br", "2a", 0.6451, 0, 0.7848], ["Br", "4b", 0.1225, 0.3156, 0.1483], ["Br", "4b", 0.3636, 0.2777, 0.6638]], "relaxed_in": "r²SCAN+rVV10", "starting_structure": "a calculated one from the Alexandria database"}, "values": {"electron_mass_mₑ": 23, "electron_masses_by_direction_mₑ": {"at 2° from a": 14, "along b": 30, "at 2° from the normal to the ab plane": 35}, "electron_density_of_states_mass_mₑ": 9.5, "effective_density_of_conduction_states_at_300_K_per_cm3": 7.4e+20, "conduction_bottom_at": "zone-boundary point k = (0, 1, 0)", "distance_to_the_next_conduction_band_of_its_spin_eV": 0.0, "distance_to_the_conduction_bottom_of_the_other_spin_eV": 0.53, "hole_mass_mₑ": "over 50", "hole_masses_by_direction_mₑ": {"at 14° from c": "over 50", "along b": "over 50", "at 14° from the normal to the bc plane": "over 50"}, "hole_density_of_states_mass_mₑ": 16, "effective_density_of_valence_states_at_300_K_per_cm3": 1.6e+21, "valence_top_at": "zone-boundary point k = (0, 1, 0)", "distance_to_the_next_valence_band_of_its_spin_eV": 0.84, "distance_to_the_valence_top_of_the_other_spin_eV": 0.85}, "ground_state": {"method": "r²SCAN+rVV10", "program": "dft", "energy_above_hull_meV_per_atom": 43, "magnetic_order": "ferromagnetic", "kind_of_order_is_decided_in_this_method": false}, "notes_on_the_results": {"notes": ["Holes, whose edge lies at the zone-boundary point k = (0, 1, 0): 96 mₑ at 14° from c, 200 along b and 390 at 14° from the normal to the bc plane, with a harmonic mean of 170. Their density-of-states mass, that of one band with both spins which would hold as many carriers as all their valleys do, is 16.1 mₑ. At the edge's own wavevector, the next band of its spin lies 1.25 eV lower. Among the states within 0.1 eV of the edge, that vertical distance falls to about 0.84 eV. The other spin's edge lies about 0.85 eV lower.", "HSE06 puts the conduction bottom at Γ, so the electrons' masses may differ from these.", "HSE06 puts the valence top at Γ, so the holes' masses may differ from these.", "The gap of these bands, 1.02 eV, is well under HSE06's, 2.88, so their edges may be other states than the real ones, or have other shapes.", "The remaining notes are on the crystal's structure and ground state.", "The ground state's moments on protactinium are the spins alone, without the orbital moments that spin–orbit coupling brings. The real moments on protactinium, and their order, may be quite different, or they may vanish.", "The magnetic order is undecided, since the lowest states are too close to rank with confidence. The spins lie 7.4 Å or more apart and hardly couple, so they would be paramagnetic at all but the lowest temperatures."], "on_the_method": {"known_error": "We have no test on magnets or on bands as narrow as its electrons' and holes', whose masses depend strongly on the functional, and whose real carriers often hop as small polarons."}}, "run_times": {"this_property": ["r²SCAN+rVV10 single point with band energies, 6 runs (11 atoms, 128 k-points, spin-polarised): from 30 s (bands at 1 k-point) to 77 s (bands at 320 k-points) on 16 vCPUs, summing to 5.1 min.", "BoltzTraP2, band interpolation and Boltzmann transport (11 atoms, 4 bands, 330 irreducible k-points): 5 s on 4 vCPUs (AMD EPYC).", "Together these used 82 vCPU-minutes."]}}